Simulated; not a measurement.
{"formula": "FeCo4Zn", "space_group": "Cmmm", "property": "plasma frequency and Fermi velocity", "method": {"name": "r²SCAN", "program": "The DFT code and BoltzTraP2 26.3.1", "known_error": "In our tests on 28 metals, its plasma frequencies missed the measured ones by 13% in the median and were mostly too high, most of all in the magnets Fe and FeSn, at 1.7 and 2.6 times the measured."}, "notes": ["BoltzTraP2 interpolated the bands from 483 irreducible k-points. The sums over the Fermi surface are at 300 K, without spin–orbit coupling. The plasma frequency is Drude's, unscreened. All electrons are taken to have one mean free path λ, which isn't calculated. Correlations that make electrons heavier are left out.", "These are the figures of the magnetic order that is given, and can change much with that order.", "The remaining notes are on the crystal's structure and ground state.", "r²SCAN puts the magnetic metals Cr, Fe and Co too low in energy beside many of their compounds, so one that has been made can seem unstable, most of all where that element is among its competing phases.", "r²SCAN can give a metal moments that are too large, or that the real one lacks, and can choose the wrong order."], "caution": "The crystal's structure or ground state is in some doubt; see the notes after the results.", "values": {"plasma_frequency_eV": 6.39, "rms_fermi_velocity_1e5_m_per_s": 5.02, "resistivity_times_mean_free_path_1e-16_ohm_m2": 9.13, "lowest_plasma_frequency_eV": 6.3, "highest_plasma_frequency_eV": 6.58, "resistivity_times_mean_free_path_along_best_axis_1e-16_ohm_m2": 8.02, "resistivity_times_mean_free_path_along_worst_axis_1e-16_ohm_m2": 10.3, "spin_polarisation_of_current_percent": 82}, "structure": {"cell": {"a": 3.987, "b": 8.603, "c": 3.984}, "sites": [["Fe", "2a", 0, 0, 0], ["Co", "4i", 0, 0.3286, 0], ["Co", "4j", 0, 0.175, 0.5], ["Zn", "2c", 0.5, 0, 0.5]], "relaxed_in": "r²SCAN", "starting_structure": "a calculated one from the Alexandria database"}, "ground_state": {"method": "r²SCAN", "program": "dft", "energy_above_hull_meV_per_atom": 41, "magnetic_order": "ferromagnetic"}, "notes_on_the_results": {"notes": ["The plasma frequency is 6.58 eV along c, 6.30 along b and 6.30 along a, with a root mean square of 6.39.", "The resistivity times λ is 8.02 × 10⁻¹⁶ Ω m² along c, 9.37 along a and 10.3 along b, with a harmonic mean of 9.13.", "The mean plasma frequency is 6.10 eV for the majority spin and 1.91 eV for the minority spin, which add in squares. In these sums the two spins have 0.14 and 0.57 states per eV and atom, with root-mean-square velocities of 10.7 and 1.68 × 10⁵ m/s. With one relaxation time, the current's spin polarisation is 82%, in favour of the majority spin.", "The remaining notes are on the crystal's structure and ground state.", "The crystal's relaxation moved far from the starting structure."]}, "run_times": {"this_property": ["r²SCAN single point with band energies, 3 runs (6 atoms, 1,400 k-points, spin-polarised): from 14 s (bands at 179 k-points) to 20 s (bands at 483 k-points) on 16 vCPUs (AMD EPYC), summing to 48 s.", "BoltzTraP2, band interpolation and Boltzmann transport, 2 runs (6 atoms, 11 bands): 27 s (483 irreducible k-points) and 31 s (179 irreducible k-points) on 4 vCPUs (AMD EPYC).", "Together these used 17 vCPU-minutes."]}}